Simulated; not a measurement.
{"series": "Guests in place of Ni at 0.0 and 5.2 Å in Ni(100)", "what_changes": "the guest", "about": "These values are gathered from the members' own records, and the series may have further members that aren't given here. A pair of members is compared in the methods that have both. The methods disagree on it if two put it in opposite orders, each by more than any stated margin, and it's otherwise too close to tell if one is within that margin. Signs are counted likewise. A percentage is null where the mean size is within the margin. Agreement between methods doesn't show that they're right.", "quantities": [{"quantity": "the formation energy at the inner site, in eV", "methods_and_checks": ["Plane-wave PAW DFT in VASP 6.6.1, with its usual datasets at 450 eV. rev-vdW-DF2 made the structures, from the proposals of the learned potential PET-MAD. RPBE, BEEF-vdW and r²SCAN+rVV10 are single points on those, with all lengths scaled to each one's own lattice. The face is an ideal one, in a small cell with no other defect, and energies are electronic unless they say otherwise. The outer site is that element's outermost, and the inner one the deepest that was calculated on the same sublattice, each with its depth under the face's outermost atoms. B, C, N, O, P, S, the halogens, Ga, As, In and Sb are counted from their hydrides less H2, H from H2, Mn from its free atom, and the rest from their solids. Our check against measurements, mostly quoted ones, had only lone atoms in pure metals, with no halogen and only two on a lattice site. It added the interstitials' zero-point energies. For the deepest H's energy against the enthalpy of solution in the bulk, in 14 cases (H), rev-vdW-DF2 was off by a mean 0.11 eV (24% of their mean size), and by 21% in the changes between them, which met our mark. The first figure is 42% in RPBE, 52% in BEEF-vdW and 23% in r²SCAN+rVV10. For the face's state against the deepest, beside the enthalpy of segregation, in 15 cases (C, S, Si and H), rev-vdW-DF2 was off by a mean 0.29 eV (23% of their mean size), and by 56% in the changes between them, which missed our mark. The first figure is 25% in RPBE, 25% in BEEF-vdW and 30% in r²SCAN+rVV10. Those on a lattice site were off by 0.70 eV (50%) and 0.75 eV (79%), against measurements that we had marked beforehand as weak."], "members": [{"member": "H", "note": "At 0.0 Å the guest lies 2.1 Å off the site, at the side of the vacancy, whose own cost these energies include. At 5.2 Å the guest lies 1.4 Å off the site, at the side of the vacancy, whose own cost these energies include.", "rev-vdW-DF2": 1.34, "RPBE": 1.36, "BEEF-vdW": 1.48, "r²SCAN+rVV10": 1.4}, {"member": "B", "RPBE": -0.06}, {"member": "C", "note": "At 0.0 Å the guest lies 1.8 Å off the site, beside or over the vacancy, rather than in it. At 5.2 Å the guest lies 1.6 Å off the site, beside or over the vacancy, rather than in it.", "rev-vdW-DF2": 3.03, "RPBE": 3.32, "BEEF-vdW": 3.21, "r²SCAN+rVV10": 3.56}, {"member": "O", "note": "At 0.0 Å the guest lies 2.2 Å off the site, beside or over the vacancy, rather than in it. At 5.2 Å the guest lies 0.9 Å off the site, beside or over the vacancy, rather than in it.", "rev-vdW-DF2": 2.95, "RPBE": 3.3, "BEEF-vdW": 3.03, "r²SCAN+rVV10": 2.99}, {"member": "F", "note": "At 0.0 Å the guest lies 2.3 Å off the site, beside or over the vacancy, rather than in it. The state at 1.7 Å isn't the lowest that was found. A structure with the guest over 2.4 Å from the site lies 2.07 eV lower, in rev-vdW-DF2 on the structures' mesh, and such structures weren't sought for themselves.", "rev-vdW-DF2": 2.97, "RPBE": 3.21, "BEEF-vdW": 2.87, "r²SCAN+rVV10": 2.96}, {"member": "Mg", "r²SCAN+rVV10": 0.06}, {"member": "Al", "rev-vdW-DF2": -1.6, "RPBE": -1.52, "BEEF-vdW": -1.57, "r²SCAN+rVV10": -1.49}, {"member": "Si", "rev-vdW-DF2": -1.6, "RPBE": -1.5, "BEEF-vdW": -1.52, "r²SCAN+rVV10": -1.56}, {"member": "P", "rev-vdW-DF2": -1.31, "RPBE": -0.71, "BEEF-vdW": -1.05, "r²SCAN+rVV10": -1.12}, {"member": "S", "note": "At 0.0 Å the guest lies 2.2 Å off the site, beside or over the vacancy, rather than in it. The state at 1.7 Å isn't the lowest that was found. A structure with the guest over 2.4 Å from the site lies 1.58 eV lower, in rev-vdW-DF2 on the structures' mesh, and such structures weren't sought for themselves."}, {"member": "Cl", "rev-vdW-DF2": 2.81, "RPBE": 3.4, "BEEF-vdW": 3.04, "r²SCAN+rVV10": 3.22}, {"member": "Ti", "rev-vdW-DF2": -1.58, "RPBE": -1.42, "BEEF-vdW": -1.46, "r²SCAN+rVV10": -1.26}, {"member": "Cu", "r²SCAN+rVV10": 0.2}, {"member": "Zn", "RPBE": -0.4}, {"member": "Ga", "rev-vdW-DF2": -2.53, "RPBE": -2.1, "BEEF-vdW": -2.35, "r²SCAN+rVV10": -2.54}, {"member": "Ge"}, {"member": "As", "rev-vdW-DF2": -1.34, "RPBE": -0.8, "BEEF-vdW": -1.17, "r²SCAN+rVV10": -1.09}, {"member": "Br", "note": "The state at 1.7 Å isn't the lowest that was found. A structure with the guest over 2.4 Å from the site lies 3.18 eV lower, in rev-vdW-DF2 on the structures' mesh, and such structures weren't sought for themselves.", "rev-vdW-DF2": 2.56, "RPBE": 3.17, "BEEF-vdW": 2.81, "r²SCAN+rVV10": 3.12}, {"member": "Zr", "r²SCAN+rVV10": -0.5}, {"member": "Nb", "RPBE": -0.7}, {"member": "Ru"}, {"member": "Rh", "RPBE": 0.08, "r²SCAN+rVV10": 0.08}, {"member": "Pd", "RPBE": 0.2}, {"member": "Ag", "rev-vdW-DF2": 1.1, "RPBE": 1.11, "BEEF-vdW": 1.16, "r²SCAN+rVV10": 1.28}, {"member": "In", "rev-vdW-DF2": -1.84, "RPBE": -1.39, "BEEF-vdW": -1.73, "r²SCAN+rVV10": -1.66}, {"member": "Sn", "RPBE": -0.05, "r²SCAN+rVV10": 0.09}, {"member": "Sb", "rev-vdW-DF2": -1.53, "RPBE": -1.07, "BEEF-vdW": -1.47, "r²SCAN+rVV10": -1.26}, {"member": "I", "note": "At 0.0 Å the guest lies 1.3 Å off the site, beside or over the vacancy, rather than in it. The state at 0.0 Å isn't the lowest that was found. A structure with the guest over 2.4 Å from the site lies 0.08 eV lower, in rev-vdW-DF2 on the structures' mesh, and such structures weren't sought for themselves. The state at 1.7 Å has one of the film's atoms 1.4 Å off its site, so its energy includes that rearrangement. The state at 1.7 Å isn't the lowest that was found. A structure with the guest over 2.4 Å from the site lies 3.20 eV lower, in rev-vdW-DF2 on the structures' mesh, and such structures weren't sought for themselves.", "rev-vdW-DF2": 2.05, "RPBE": 2.67, "BEEF-vdW": 2.23, "r²SCAN+rVV10": 2.62}, {"member": "Hf", "rev-vdW-DF2": -1.28, "RPBE": -1.15, "BEEF-vdW": -1.21}, {"member": "Ta", "rev-vdW-DF2": -1.01, "BEEF-vdW": -0.9, "r²SCAN+rVV10": -0.57}, {"member": "Pt", "r²SCAN+rVV10": -0.2}]}, {"quantity": "the energy at the outer site over that at the inner, in eV", "methods_and_checks": ["Plane-wave PAW DFT in VASP 6.6.1, with its usual datasets at 450 eV. rev-vdW-DF2 made the structures, from the proposals of the learned potential PET-MAD. RPBE, BEEF-vdW and r²SCAN+rVV10 are single points on those, with all lengths scaled to each one's own lattice. The face is an ideal one, in a small cell with no other defect, and energies are electronic unless they say otherwise. The outer site is that element's outermost, and the inner one the deepest that was calculated on the same sublattice, each with its depth under the face's outermost atoms. B, C, N, O, P, S, the halogens, Ga, As, In and Sb are counted from their hydrides less H2, H from H2, Mn from its free atom, and the rest from their solids. Our check against measurements, mostly quoted ones, had only lone atoms in pure metals, with no halogen and only two on a lattice site. It added the interstitials' zero-point energies. For the deepest H's energy against the enthalpy of solution in the bulk, in 14 cases (H), rev-vdW-DF2 was off by a mean 0.11 eV (24% of their mean size), and by 21% in the changes between them, which met our mark. The first figure is 42% in RPBE, 52% in BEEF-vdW and 23% in r²SCAN+rVV10. For the face's state against the deepest, beside the enthalpy of segregation, in 15 cases (C, S, Si and H), rev-vdW-DF2 was off by a mean 0.29 eV (23% of their mean size), and by 56% in the changes between them, which missed our mark. The first figure is 25% in RPBE, 25% in BEEF-vdW and 30% in r²SCAN+rVV10. Those on a lattice site were off by 0.70 eV (50%) and 0.75 eV (79%), against measurements that we had marked beforehand as weak."], "members": [{"member": "H", "note": "At 0.0 Å the guest lies 2.1 Å off the site, at the side of the vacancy, whose own cost these energies include. At 5.2 Å the guest lies 1.4 Å off the site, at the side of the vacancy, whose own cost these energies include.", "rev-vdW-DF2": -1.21, "RPBE": -1.14, "BEEF-vdW": -1.21, "r²SCAN+rVV10": -1.41}, {"member": "B", "rev-vdW-DF2": -0.85, "RPBE": -0.96, "r²SCAN+rVV10": -0.95}, {"member": "C", "note": "At 0.0 Å the guest lies 1.8 Å off the site, beside or over the vacancy, rather than in it. At 5.2 Å the guest lies 1.6 Å off the site, beside or over the vacancy, rather than in it.", "rev-vdW-DF2": -1.28, "RPBE": -1.26, "BEEF-vdW": -1.26, "r²SCAN+rVV10": -1.63}, {"member": "O", "note": "At 0.0 Å the guest lies 2.2 Å off the site, beside or over the vacancy, rather than in it. At 5.2 Å the guest lies 0.9 Å off the site, beside or over the vacancy, rather than in it.", "rev-vdW-DF2": -2.8, "RPBE": -2.83, "BEEF-vdW": -2.73, "r²SCAN+rVV10": -3.08}, {"member": "F", "note": "At 0.0 Å the guest lies 2.3 Å off the site, beside or over the vacancy, rather than in it. The state at 1.7 Å isn't the lowest that was found. A structure with the guest over 2.4 Å from the site lies 2.07 eV lower, in rev-vdW-DF2 on the structures' mesh, and such structures weren't sought for themselves.", "rev-vdW-DF2": -3.06, "RPBE": -3.11, "BEEF-vdW": -2.99, "r²SCAN+rVV10": -3.57}, {"member": "Mg", "rev-vdW-DF2": -1.11, "BEEF-vdW": -0.9, "r²SCAN+rVV10": -1.27}, {"member": "Al", "rev-vdW-DF2": -0.16, "RPBE": -0.02, "BEEF-vdW": 0.0}, {"member": "Si", "BEEF-vdW": -0.1}, {"member": "P", "BEEF-vdW": -0.84, "r²SCAN+rVV10": -1.0}, {"member": "S", "note": "At 0.0 Å the guest lies 2.2 Å off the site, beside or over the vacancy, rather than in it. The state at 1.7 Å isn't the lowest that was found. A structure with the guest over 2.4 Å from the site lies 1.58 eV lower, in rev-vdW-DF2 on the structures' mesh, and such structures weren't sought for themselves.", "rev-vdW-DF2": -2.1, "RPBE": -2.29, "BEEF-vdW": -2.18, "r²SCAN+rVV10": -2.54}, {"member": "Ti", "rev-vdW-DF2": 0.02, "r²SCAN+rVV10": -0.12}, {"member": "Cu", "rev-vdW-DF2": -0.33, "RPBE": -0.32, "BEEF-vdW": -0.33, "r²SCAN+rVV10": -0.37}, {"member": "Zn", "rev-vdW-DF2": -0.56, "RPBE": -0.5, "BEEF-vdW": -0.51, "r²SCAN+rVV10": -0.59}, {"member": "Ga", "rev-vdW-DF2": -0.58, "RPBE": -0.51, "BEEF-vdW": -0.51, "r²SCAN+rVV10": -0.63}, {"member": "Ge", "rev-vdW-DF2": -0.78, "RPBE": -0.69, "BEEF-vdW": -0.69, "r²SCAN+rVV10": -0.84}, {"member": "As", "rev-vdW-DF2": -1.24, "RPBE": -1.17, "BEEF-vdW": -1.14, "r²SCAN+rVV10": -1.42}, {"member": "Zr", "rev-vdW-DF2": -0.98, "RPBE": -0.77, "BEEF-vdW": -0.74, "r²SCAN+rVV10": -1.32}, {"member": "Nb", "rev-vdW-DF2": 0.08, "RPBE": 0.2, "r²SCAN+rVV10": -0.08}, {"member": "Ru", "rev-vdW-DF2": 0.26, "BEEF-vdW": 0.2, "r²SCAN+rVV10": 0.03}, {"member": "Rh", "rev-vdW-DF2": -0.04, "RPBE": -0.05, "BEEF-vdW": -0.08}, {"member": "Pd", "RPBE": -0.57, "BEEF-vdW": -0.61, "r²SCAN+rVV10": -0.66}, {"member": "Ag", "rev-vdW-DF2": -1.28, "RPBE": -1.28, "BEEF-vdW": -1.32, "r²SCAN+rVV10": -1.43}, {"member": "In", "rev-vdW-DF2": -1.7, "RPBE": -1.55, "BEEF-vdW": -1.56, "r²SCAN+rVV10": -1.9}, {"member": "Sn", "rev-vdW-DF2": -1.69, "RPBE": -1.51, "BEEF-vdW": -1.51, "r²SCAN+rVV10": -1.91}, {"member": "Sb", "rev-vdW-DF2": -1.9, "RPBE": -1.71, "BEEF-vdW": -1.67, "r²SCAN+rVV10": -2.19}, {"member": "I", "note": "At 0.0 Å the guest lies 1.3 Å off the site, beside or over the vacancy, rather than in it. The state at 0.0 Å isn't the lowest that was found. A structure with the guest over 2.4 Å from the site lies 0.08 eV lower, in rev-vdW-DF2 on the structures' mesh, and such structures weren't sought for themselves. The state at 1.7 Å has one of the film's atoms 1.4 Å off its site, so its energy includes that rearrangement. The state at 1.7 Å isn't the lowest that was found. A structure with the guest over 2.4 Å from the site lies 3.20 eV lower, in rev-vdW-DF2 on the structures' mesh, and such structures weren't sought for themselves.", "rev-vdW-DF2": -3.88, "RPBE": -3.77, "BEEF-vdW": -3.74, "r²SCAN+rVV10": -4.63}, {"member": "Hf", "rev-vdW-DF2": -0.6, "BEEF-vdW": -0.39, "r²SCAN+rVV10": -0.84}, {"member": "Ta", "RPBE": 0.39}, {"member": "Pt", "RPBE": -0.29, "BEEF-vdW": -0.32, "r²SCAN+rVV10": -0.39}]}]}